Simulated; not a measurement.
{"film": "amorphous In–Ga–Zn oxide (In:Ga:Zn = 3:2:1)", "defect": "one added H", "method": "Plane-wave PAW DFT in VASP 6.6.1, with the potentials In_d, Ga_d_GW, Zn, O and H, at 450 eV, in a periodic amorphous cell of about 72 metal atoms, made self-consistent at the one k-point (¼, ¼, ¼). Each run begins with a rough one in PBEsol, which in a charged cell gives a BRMIX warning, as it starts from neutral atoms. Every run is a single point at a structure that r²SCAN relaxed in our DFT code, in a cell that a learned potential had quenched. A defect's structure is a minimum from a search about one site. It needn't be the lowest there, nor its charge the stable one. The cell has one defect for about 100 O, and a uniform background cancels any charge. Its O are matched to the perfect film's by the least movement, which also names any vacant site, and a distance from the defect is from the nearest of that site and its H. r²SCAN and LAK are meta-GGAs, and HSE06 is a screened hybrid. A quadrupole coupling, as NMR sees it, is C_Q = eQV_zz/h, where V_zz is the largest principal value in size of the electric field gradient at the nucleus, with the atoms at rest and no spin. η is that tensor's asymmetry, from 0 to 1, and near 1 the sign of C_Q means little. Q is 2.85783 for ²H, −25.58 for ¹⁷O, 772 for ¹¹⁵In, 107 for ⁷¹Ga and 122 for ⁶⁷Zn, in mb (Pyykkö, Mol. Phys. 116, 1328, 2018), the last good to 8%. The cores are frozen, so their polarisation is left out. The atoms described are any H, any hydroxyl's O, the nearest metal to any H on metal and, where electrons are trapped, the nearby metal or pair of metals whose spheres gain most s electrons in r²SCAN. Beside an H, those must also match the metals that hold the electrons in our DFT code. If that leaves no O or no metal, the most changed one is added, which is that within 4 Å whose 1s level the defect moves most, up or down. In, Ga and Zn count as bonded to O within 2.65, 2.35 and 2.5 Å, and to H within 2.45, 2.2 and 2.25, and H to O within 1.3.", "film's_making": "The film is modelled by 8 cubic, periodic and stoichiometric cells of 174 atoms, with no surface and no hydrogen of their own. A learned potential cooled each from a melt, at 10 K/ps from 1,900 to 700 K, at no pressure. r²SCAN relaxed the cells to zero pressure, though a cube keeps a shear stress of about 1 GPa, and aged them: it put a vacancy (neutral, and +2) or a proton at each O, or a hydride beside each metal atom, relaxed, undid that and relaxed again, and kept any form that was over 0.04 eV lower with no O–O or metal–metal bond. A wider search can still find lower ones. A sputtered or ALD film isn't made so, and its structure may differ.", "known_errors": "Against PySCF's r²SCAN with all electrons in 11 small molecules, the gradients at In, Ga and Zn were on average 10 to 12% too small with the usual potentials, and 2 to 4% with semicore ones, which free the next s and p shells. With either they were about 4% too small at O, and 3% too large at H. In four cells of amorphous InGaZnO₄, semicore potentials raised In's by 10%, Ga's by 9% and Zn's by 4%. No value here is corrected for that. In five defects' cells with the usual potentials, a cutoff of 600 eV or four k-points moved an element's in r²SCAN by under 1% on average. No larger cell was tried, and no second code has repeated a film.", "lab_check": "Against seven measured couplings of Zn, Ga and O in crystalline oxides and hydroxides, r²SCAN's median miss was 20%, which misses our bar of 15%, LAK's 20% and HSE06's 18%. r²SCAN's were 20 to 26% too small at three Ga, 43% at the one Zn, and up to 17% too large at three O. With semicore potentials, which we tried afterwards, its median miss was 18%. We found none at In or H, or in a film.", "series": "Quadrupole couplings: added H atoms in amorphous In–Ga–Zn oxide (In:Ga:Zn = 3:2:1)", "cell": {"name": "cell 2, site 113", "atoms_with_no_defect": "In36 Ga24 Zn12 O102", "side_Å": 13.08, "film's_density_g/cm³": 6.15}, "charge": "+1", "hydrogen_is": "a hydroxyl", "atoms_within_4_Å_of_the_defect_or_described_below,_by_their_numbers_in_this_cell,_xyz_in_Å": "H 174: 0.00 0.00 0.00; O 147: 0.52 0.78 -0.27; O 92: -1.23 -1.13 1.10; O 127: -1.55 -0.47 -1.92; In 14: -0.15 1.39 -2.14; O 128: 0.98 -1.99 -1.31; Ga 53: -2.03 0.45 1.54; In 2: 0.82 2.46 1.01; O 126: -2.72 1.21 0.05; O 104: -0.92 1.73 2.31; In 0: 2.45 -1.84 0.12; O 118: 1.84 -1.39 2.05; In 26: -2.48 -1.84 -0.53; Zn 68: -0.04 -1.44 -2.90; O 75: 3.37 0.05 0.26; In 16: -0.07 -2.20 2.60; O 169: 1.86 1.56 2.60; O 113: 0.10 3.71 -0.60; O 166: 2.61 2.73 -0.23; Ga 37: -3.12 0.77 -2.00; Ga 42: 3.23 0.51 2.02; O 78: 0.36 0.27 -3.84; O 110: -2.02 2.27 -2.54", "about_this_form": ["The film doesn't go back once this defect is undone, so its changes include a lasting rearrangement."], "nuclei": [{"nucleus": "²H of atom 174", "is": "a hydroxyl's H", "neighbours_(and_how_many_O_each_metal_has)": "nearest O at 0.976 and 2.00 Å; its O has In at 2.07 Å (5 O), In at 2.14 Å (6 O)", "C_Q_MHz": {"r²SCAN": 0.258, "LAK": 0.258, "HSE06": 0.26}, "η": {"r²SCAN": 0.04, "LAK": 0.04, "HSE06": 0.04}}, {"nucleus": "¹⁷O of atom 147", "is": "a hydroxyl's O", "neighbours_(and_how_many_O_each_metal_has)": "In at 2.07 Å (5 O), In at 2.14 Å (6 O); H at 0.976 Å", "from_the_defect_Å": 0.98, "in_the_perfect_film": "Ga at 1.94 Å (4 O), In at 2.13 Å (5 O), In at 2.17 Å (4 O), In at 2.24 Å (6 O)", "moved_from_there_Å": 0.24, "in_the_perfect_film_in_r²SCAN": {"C_Q_MHz": 2.27, "η": 0.67}, "C_Q_MHz": {"r²SCAN": -5.97, "LAK": -6.16, "HSE06": 6.08}, "η": {"r²SCAN": 0.99, "LAK": 0.88, "HSE06": 0.97}}, {"nucleus": "¹¹⁵In of atom 14", "is": "the most changed metal within 4 Å", "neighbours": "O at 2.07, 2.10, 2.11, 2.13 and 2.34 Å; nearest metal Zn at 2.94 Å", "from_the_defect_Å": 2.56, "in_the_perfect_film": "O at 2.09, 2.11, 2.12, 2.13 and 2.35 Å; nearest metal Zn at 2.98 Å", "moved_from_there_Å": 0.02, "in_the_perfect_film_in_r²SCAN": {"C_Q_MHz": 82, "η": 0.67}, "C_Q_MHz": {"r²SCAN": 108, "LAK": 106, "HSE06": 112}, "η": {"r²SCAN": 0.66, "LAK": 0.63, "HSE06": 0.63}}], "other_atoms_within_4_Å": {"columns": "the atom (and its neighbours), its distance from the defect in Å, C_Q in MHz in the perfect film in r²SCAN, the same here in r²SCAN, LAK and HSE06, and η here in r²SCAN", "rows": ["O 92 (In2Ga) 2.00 4.59 4.65 4.38 4.87 0.23", "O 127 (In2GaZn) 2.51 3.99 4.78 4.47 4.99 0.28", "O 128 (In2Zn) 2.58 5.07 5.64 5.20 5.91 0.75", "Ga 53 (4 O) 2.59 23.5 18.5 18.7 19.2 0.35", "In 2 (6 O) 2.78 211 155 154 164 0.94", "O 126 (Ga2Zn) 2.97 4.02 4.43 4.14 4.60 0.84", "O 104 (In3Ga) 3.03 -2.69 -2.81 -2.72 -2.84 0.72", "In 0 (5 O, was 4 O) 3.06 -341 -240 -238 -256 0.50", "O 118 (In3) 3.08 4.23 2.21 2.05 2.34 0.40", "In 26 (5 O) 3.13 -178 -206 -205 -220 0.45", "Zn 68 (4 O) 3.24 17.8 18.0 18.4 18.6 0.56", "O 75 (InGa2) 3.38 5.00 6.06 5.67 6.27 0.24", "In 16 (6 O) 3.41 178 -162 -161 -170 0.94", "O 169 (In2Ga) 3.56 5.25 5.21 4.90 5.40 0.26", "O 113 (In2Ga2) 3.76 -2.40 1.99 1.88 2.08 0.87", "O 166 (InGa2) 3.78 -4.62 -4.47 -4.30 -4.61 0.96", "Ga 37 (6 O) 3.79 7.0 -12.2 -12.3 -12.4 0.56", "Ga 42 (4 O) 3.85 26.6 31.8 32.1 32.8 0.44", "O 78 (In3Zn) 3.87 1.76 1.87 1.83 1.96 0.56", "O 110 (In3Ga) 3.96 1.93 1.69 1.57 1.82 0.69"]}, "run_times": ["r²SCAN ground state, with core levels and field gradients, in VASP, 2 runs (174 to 175 atoms): 671 to 684 s each on 16 vCPUs (Intel Xeon).", "LAK ground state, with core levels and field gradients, in VASP (175 atoms): 1,188 s on 16 vCPUs (Intel Xeon).", "HSE06 ground state, with core levels and field gradients, in VASP (175 atoms): 3,948 s on 16 vCPUs (Intel Xeon)."]}